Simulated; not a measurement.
{"formula": "Mg3HgO4", "space_group": "Cmmm", "property": "Seebeck coefficient against doping and temperature", "of": {"carriers": "electrons"}, "method": {"name": "Boltzmann equation at a constant relaxation time, on r²SCAN's bands with spin–orbit coupling", "program": "The DFT code and BoltzTraP2 26.3.1", "known_error": "In our only tests with gaps over 1 eV in r²SCAN, on three oxides and TiCoSb, whose gaps reach 2.2 eV, it fell short of all 14 measured coefficients, typically by a third."}, "notes": ["BoltzTraP2 interpolated the bands from 432 k-points that symmetry leaves distinct, and misses further points near the edges by about 1 meV.", "Each mass is that of one parabolic band with as many electrons and the same conductivity or Seebeck coefficient.", "The values without an axis are for grains of all orientations side by side.", "While one sign of carrier conducts, the coefficient depends on how the relaxation time changes with energy, and not on its length. The second set of values has scattering in proportion to the density of states, which in doped crystals missed measurements by more, nearly always falling short, and sometimes had the wrong sign.", "The highest power factor is sought among the dopings of 10¹⁷ to 10²¹ per cm³ that give the coefficient the carriers' own sign, and leave the Fermi level within 0.5 eV of the gap.", "Doping only moves the Fermi level in the static crystal's bands, which is crude at 10²¹ per cm³. Phonon drag and polarons are left out, and whether the crystal can be so doped or so heated isn't calculated.", "The remaining notes are on the crystal's structure and ground state.", "The gap in r²SCAN is typically 20 to 30% too narrow, by our tests."], "caution": "Some of these results are doubtful; see the notes after them.", "structure": {"cell": {"a": 6.297, "b": 8.805, "c": 3.1}, "sites": [["Mg", "2a", 0, 0, 0], ["Mg", "4f", 0.25, 0.25, 0.5], ["Hg", "2b", 0.5, 0, 0], ["O", "4h", 0.2184, 0, 0.5], ["O", "4i", 0, 0.2371, 0]], "relaxed_in": "r²SCAN", "starting_structure": "a guess, made by putting other elements into a known structure and scaling its cell"}, "values": {"net_doping_per_cm3": [1e+18, 1e+19, 1e+20, 1e+21], "seebeck_coefficient_microvolt_per_K": {"300 K": [-324, -144, -39, null], "600 K": [-415, -224, -77, null], "900 K": [-468, -275, -110, null]}, "seebeck_coefficient_with_scattering_by_density_of_states_microvolt_per_K": {"300 K": [-275, -106, -20, null], "600 K": [-363, -176, -42, null], "900 K": [-415, -222, -66, null]}, "seebeck_coefficient_by_axis_microvolt_per_K": {"a": {"300 K": [-324, -145, -40, null], "600 K": [-416, -224, -77, null], "900 K": [-468, -276, -111, null]}, "b": {"300 K": [-324, -144, -39, null], "600 K": [-414, -223, -76, null], "900 K": [-468, -274, -109, null]}, "c": {"300 K": [-324, -144, -39, null], "600 K": [-415, -224, -77, null], "900 K": [-468, -275, -110, null]}}, "conductivity_over_relaxation_time_1e18_per_ohm_m_s": {"300 K": [0.1, 1.0, 8.8, null], "600 K": [0.098, 0.96, 8.6, null], "900 K": [0.093, 0.92, 8.4, null]}, "conductivity_over_relaxation_time_by_axis_1e18_per_ohm_m_s": {"a": {"300 K": [0.11, 1.1, 9.6, null], "600 K": [0.11, 1.0, 9.4, null], "900 K": [0.1, 1.0, 9.1, null]}, "b": {"300 K": [0.1, 1.0, 8.8, null], "600 K": [0.099, 0.98, 8.7, null], "900 K": [0.095, 0.93, 8.4, null]}, "c": {"300 K": [0.093, 0.91, 7.9, null], "600 K": [0.089, 0.87, 7.8, null], "900 K": [0.085, 0.83, 7.6, null]}}, "undoped_seebeck_coefficient_microvolt_per_K": {"900 K": -403}, "undoped_seebeck_coefficient_with_scattering_by_density_of_states_microvolt_per_K": {"900 K": -658}, "undoped_seebeck_coefficient_by_axis_microvolt_per_K": {"a": {"900 K": -164}, "b": {"900 K": -692}, "c": {"900 K": -485}}, "undoped_conductivity_over_relaxation_time_1e18_per_ohm_m_s": {"900 K": 0.0058}, "undoped_conductivity_over_relaxation_time_by_axis_1e18_per_ohm_m_s": {"a": {"900 K": 0.0076}, "b": {"900 K": 0.0049}, "c": {"900 K": 0.005}}, "undoped_carriers_of_each_sign_per_cm3": {"900 K": 5.1e+16}, "fermi_level_above_the_conduction_band_bottom_eV": {"300 K": [-0.03, 0.05, 0.27, null], "600 K": [-0.12, 0.02, 0.26, null], "900 K": [-0.23, -0.04, 0.24, null]}, "conductivity_mass_in_electron_masses": {"300 K": [0.27, 0.28, 0.32, null], "600 K": [0.29, 0.29, 0.33, null], "900 K": [0.3, 0.31, 0.34, null]}, "seebeck_mass_in_electron_masses": {"300 K": [0.27, 0.27, 0.28, null], "600 K": [0.27, 0.27, 0.29, null], "900 K": [0.28, 0.28, 0.29, null]}, "highest_power_factor_over_relaxation_time_1e10_W_per_m_K2_s": {"300 K": 2.1, "600 K": 5.8, "900 K": 10}, "doping_at_that_power_factor_per_cm3": {"300 K": 1e+19, "600 K": 3e+19, "900 K": 6e+19}, "seebeck_coefficient_at_that_power_factor_microvolt_per_K": {"300 K": -134, "600 K": -135, "900 K": -138}, "gap_of_these_bands_eV": 1.21}, "ground_state": {"method": "r²SCAN", "program": "dft", "energy_above_hull_meV_per_atom": 171, "magnetic_order": "none"}, "notes_on_the_results": {"notes": ["The bands have a gap of 1.21 eV, against a gap of 1.26 eV without spin–orbit coupling.", "Within 0.3 eV of their bottom, the conduction bands have minima at Γ (one valley).", "The undoped values hang on the gap, and the coefficient above all on the assumption that electrons and holes have the same relaxation time. At 900 K they hold only for a perfect crystal, since a real one's defects can outnumber so few carriers. At 300 and 600 K the gap is too wide for the sums to give them.", "A null Seebeck coefficient at one doping is where the Fermi level would lie over 0.5 eV beyond the gap, which wasn't calculated."]}, "run_times": {"this_property": ["r²SCAN+SOC single point with band energies, 3 runs (8 atoms, 120 k-points): from 8 s (bands at 80 k-points) to 13 s (bands at 220 k-points) on 16 vCPUs (AMD EPYC), summing to 31 s.", "BoltzTraP2, band interpolation and Boltzmann transport (8 atoms, 3 bands, 432 irreducible k-points): 8 s on 4 vCPUs (AMD EPYC).", "BoltzTraP2, band interpolation and search for valleys (8 atoms, 3 bands, 432 irreducible k-points): 5 s on 4 vCPUs (AMD EPYC).", "Together these used 9.1 vCPU-minutes."]}}